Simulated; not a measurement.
{"formula": "PdAu2Al6", "space_group": "Immm", "property": "orbital make-up of the electronic states", "method": {"name": "r²SCAN, with Löwdin's projections of the states", "program": "our DFT code", "known_error": "In our tests on 61 crystals, our DFT code and VASP agreed within 0.05 eV on a centre and 1 point on a share nine times in ten, but another choice of orbitals often changes a share by 10 to 60% of itself, and typically moves a centre by 0.1 eV, or by 0.3 for an early metal's d and 0.7 for a metal's p."}, "notes": ["Our DFT code projects the states on free atoms' orbitals, made orthogonal by Löwdin's method, and our own script averages over energy, so counts and shares are approximate.", "A shell's centre is the mean energy of the middle 80% of its filled states, over all its element's atoms, and its marks are the means around their 10% and 90% points. Its count includes its share of the bonds, so a formally empty shell has one too.", "Energies are from the Fermi level, and states are counted down to −12 eV, or −17 for Al 3p. A shell may have gaps between its marks, so its centre is a mean and needn't be a level. Weight in a distant band can pull a mark far out, and the centre too.", "Densities of states are of both spins, and are converged to about 5%, except beside narrow peaks and in dips. Those at the Fermi level are averaged over about 0.1 eV, so beside a steep edge they take in its tail.", "The rest of the states lies in shells that aren't named, such as most elements' outer s, or in no orbital, as between the atoms. Most metals' empty p shells aren't projected on, so their neighbours' counts and shares take in part of that weight.", "These states are calculated without spin–orbit coupling, which would split Au 5d."], "values": {"filled_shells": {"Pd 4d": {"electrons_per_atom": 9.3, "centre_eV": -4.4, "lower_mark_eV": -5.6, "upper_mark_eV": -3.0}, "Au 5d": {"electrons_per_atom": 9.5, "centre_eV": -6.22, "lower_mark_eV": -7.2, "upper_mark_eV": -4.8}, "Al 3p": {"electrons_per_atom": 2.1, "centre_eV": -3.64, "lower_mark_eV": -7.9, "upper_mark_eV": -0.6}}, "states_at_the_fermi_level_per_eV_per_atom": 0.32, "mean_states_per_eV_per_atom_in_ranges_from_the_fermi_level": {"−1.5 to 0 eV": 0.37, "−0.3 to 0 eV": 0.34, "0 to 0.3 eV": 0.3, "0 to 1.5 eV": 0.23}, "shares_at_the_fermi_level_percent": {"Al 3p": 73, "Au 5d": 4, "Pd 4d": 4, "the rest": 19}, "states_at_the_fermi_level_per_eV_per_atom_of_its_element": {"Pd 4d": 0.11, "Au 5d": 0.063, "Al 3p": 0.35}}, "structure": {"cell": {"a": 4.224, "b": 5.978, "c": 12.688}, "sites": [["Pd", "2a", 0, 0, 0], ["Au", "4i", 0, 0, 0.3334], ["Al", "4h", 0, 0.2591, 0.5], ["Al", "8l", 0, 0.2452, 0.1632]], "relaxed_in": "r²SCAN", "starting_structure": "a calculated one from the Alexandria database"}, "ground_state": {"method": "r²SCAN", "program": "our DFT code", "energy_above_hull_meV_per_atom": 4, "magnetic_order": "none"}, "notes_on_the_results": {"notes": ["Within 1.5 eV of the Fermi level the density of states, per eV and atom and averaged over about 0.1 eV, is highest (0.42) at the lower end of that range. Within 1.5 eV of the Fermi level it is lowest (0.12) at the upper end of that range."]}, "run_times": {"this_property": ["Our DFT code, r²SCAN single point with density of states (9 atoms, 9×9×9 k-mesh, 16×16×16 k-mesh for the density of states): 26 s on 16 vCPUs (AMD EPYC)."]}}